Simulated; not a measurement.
{"formula": "YTaGa", "space_group": "P4/nmm", "property": "orbital make-up of the electronic states", "method": {"name": "r²SCAN, with Löwdin's projections of the states", "program": "our DFT code", "known_error": "In our tests on 61 crystals, our DFT code and VASP agreed within 0.05 eV on a centre and 1 point on a share nine times in ten, but another choice of orbitals often changes a share by 10 to 60% of itself, and typically moves a centre by 0.1 eV, or by 0.3 for an early metal's d and 0.7 for a metal's p."}, "notes": ["Our DFT code projects the states on free atoms' orbitals, made orthogonal by Löwdin's method, and our own script averages over energy, so counts and shares are approximate.", "A shell's centre is the mean energy of the middle 80% of its filled states, over all its element's atoms, and its marks are the means around their 10% and 90% points. Its count includes its share of the bonds, so a formally empty shell has one too.", "Energies are from the Fermi level, and states are counted down to −17 eV. A shell may have gaps between its marks, so its centre is a mean and needn't be a level. Weight in a distant band can pull a mark far out, and the centre too.", "Densities of states are of both spins, and are converged to about 5%, except beside narrow peaks and in dips. Those at the Fermi level are averaged over about 0.1 eV, so beside a steep edge they take in its tail.", "The rest of the states lies in shells that aren't named, such as most elements' outer s, or in no orbital, as between the atoms. Most metals' empty p shells aren't projected on, so their neighbours' counts and shares take in part of that weight.", "The d shell of Y is wide enough to take in part of the neighbours' states, so its weight in the filled states and at the Fermi level can be too high.", "These states are calculated without spin–orbit coupling, which would split Ta 5d."], "values": {"filled_shells": {"Y 4d": {"electrons_per_atom": 1.9, "centre_eV": -1.74, "lower_mark_eV": -5.5, "upper_mark_eV": -0.4}, "Ta 5d": {"electrons_per_atom": 4.0, "centre_eV": -1.57, "lower_mark_eV": -4.2, "upper_mark_eV": -0.4}, "Ga 4s": {"electrons_per_atom": 1.1, "centre_eV": -6.45, "lower_mark_eV": -7.6, "upper_mark_eV": -3.4}, "Ga 4p": {"electrons_per_atom": 2.6, "centre_eV": -1.87, "lower_mark_eV": -3.9, "upper_mark_eV": -0.6}}, "states_at_the_fermi_level_per_eV_per_atom": 0.36, "mean_states_per_eV_per_atom_in_ranges_from_the_fermi_level": {"−1.5 to 0 eV": 1.07, "−0.3 to 0 eV": 0.55, "0 to 0.3 eV": 0.52, "0 to 1.5 eV": 0.58}, "shares_at_the_fermi_level_percent": {"Ta 5d": 48, "Y 4d": 30, "Ga 4p": 18, "Ga 4s": 1, "the rest": 4}, "states_at_the_fermi_level_per_eV_per_atom_of_its_element": {"Y 4d": 0.32, "Ta 5d": 0.51, "Ga 4s": 0.006, "Ga 4p": 0.19}}, "structure": {"origin_choice": 2, "cell": {"a": 4.042, "c": 7.996}, "sites": [["Y", "2c", 0.25, 0.25, 0.3373], ["Ta", "2a", 0.75, 0.25, 0], ["Ga", "2c", 0.25, 0.25, 0.7545]], "relaxed_in": "r²SCAN", "starting_structure": "a calculated one from the Alexandria database"}, "ground_state": {"method": "r²SCAN", "program": "our DFT code", "energy_above_hull_meV_per_atom": 82, "magnetic_order": "none"}, "notes_on_the_results": {"notes": ["Within 1.5 eV of the Fermi level the density of states, per eV and atom and averaged over about 0.1 eV, is highest (1.93) at −0.85 eV. It stays above half of that from −1.33 to −0.63 eV. Within 1.5 eV of the Fermi level it is lowest (0.36) at the Fermi level."]}, "run_times": {"this_property": ["Our DFT code, r²SCAN single point with density of states (6 atoms, 405 k-points, 2,304-point k-mesh for the density of states): 43 s on 4 vCPUs (Intel Xeon)."]}}